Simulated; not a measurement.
{"formula": "Ba4As2Te", "space_group": "I4_1/amd", "property": "band gap", "method": {"name": "HSE06, without phonons or spin–orbit coupling, but for the values that name the coupling", "program": "dft", "known_error": "In our tests on 150 semiconductors to which it gave 1 to 4 eV, HSE06 missed the measured gap by 0.3 eV on average, and was up to about 1 eV too narrow in ionic ones."}, "notes": ["The change that spin–orbit coupling makes to the gap is from HSE06 made self-consistent with it."], "values": {"band_gap_eV": 1.26, "gap_type": "direct", "valence_top_at": "Γ", "conduction_bottom_at": "Γ", "least_direct_gap_eV": 1.26, "band_gap_with_spin_orbit_eV": 1.25, "least_direct_gap_with_spin_orbit_eV": 1.25}, "structure": {"origin_choice": 2, "cell": {"a": 10.544, "c": 10.757}, "sites": [["Ba", "16h", 0, 0.067, 0.7124], ["As", "8c", 0, 0, 0], ["Te", "4b", 0, 0.25, 0.375]], "relaxed_in": "r²SCAN+rVV10", "starting_structure": "a calculated one from the Alexandria database"}, "ground_state": {"method": "r²SCAN+rVV10", "program": "dft", "energy_above_hull_meV_per_atom": 77, "band_gap_eV": 0.94, "band_gap_with_spin_orbit_eV": 0.94, "magnetic_order": "none"}, "run_times": {"this_property": ["HSE06 single point with band energies (14 atoms, 3×3×3 k-mesh, bands at 3 k-points): 50 s on 16 vCPUs (AMD EPYC).", "HSE06 single point (14 atoms, 2×2×2 k-mesh): 14 s on 16 vCPUs (Intel Xeon Platinum 8259CL).", "HSE06+SOC single point (14 atoms, 2×2×2 k-mesh): 70 s on 16 vCPUs (AMD EPYC).", "Together these used 36 vCPU-minutes."]}}